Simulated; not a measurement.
{"formula": "Ba2Ca3Pt4", "space_group": "P2_1/c", "property": "Bader charges", "method": {"name": "r²SCAN, with Bader's analysis of the density", "program": "our DFT code", "known_error": "In our tests on over 100 crystals, our DFT code's and VASP's mean charges of an element differed by 0.01 e in the median, and by about 0.3 e at most, in perchlorates, where our DFT code's match a calculation with all the electrons."}, "notes": ["A Bader charge is not an oxidation state: in a salt it's usually smaller, and in an alloy it also counts how the atoms share the space.", "Our own script averages the atoms' charges, and gives any maximum of the density on a bond between two like atoms of a non-metal or metalloid to those atoms.", "Electrons between the atoms, as in an electride, count as an atom's unless the density has a maximum there.", "The values leave out spin–orbit coupling."], "values": {"mean_charges_e": {"Ba": 1.2, "Ca": 1.35, "Pt": -1.62}, "mean_basin_volumes_Å3": {"Ba": 26.8, "Ca": 14.2, "Pt": 35.3}}, "structure": {"cell": {"a": 8.009, "b": 8.007, "c": 7.821, "beta": 108.81}, "sites": [["Ba", "4e", 0.3073, 0.1738, 0.4272], ["Ca", "2a", 0, 0, 0], ["Ca", "4e", 0.2502, 0.6745, 0.2503], ["Pt", "4e", 0.0002, 0.6226, 0.8761], ["Pt", "4e", 0.4128, 0.5375, 0.6238]], "relaxed_in": "r²SCAN", "starting_structure": "a calculated one from the Alexandria database"}, "ground_state": {"method": "r²SCAN", "program": "our DFT code", "energy_above_hull_meV_per_atom": 0, "magnetic_order": "none"}, "run_times": {"this_property": ["Our DFT code, r²SCAN single point with Bader charges (18 atoms, 180 k-points): 21 s on 16 vCPUs (AMD EPYC)."]}}